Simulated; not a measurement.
{"formula": "Sr2RhTaO6", "space_group": "I4/m", "property": "point defect", "of": {"defect": "Nd on Sr's site"}, "method": {"name": "r²SCAN supercell at one k-point, searched from several starting structures in PBEsol, corrected for its size, and set against HSE06's band edges, with the 4f electrons of Nd held in the core, as many as Nd³⁺ has", "program": "VASP 6.6.1, with our DFT code for the band edges and the permittivity, and pydefect 0.10.1 for the correction", "known_error": "This sort of defect wasn't checked systematically, but donors' levels deeper than 0.1 eV were 0.4 eV from measured ones on average, and anion vacancies' 0.6 eV; any level at which the 4f shell of Nd gains or loses an electron is missing, and so is any charge that needs one; formation energies were 0.5 eV off for Schottky and Frenkel pairs, nearly all in halides, and a like calculation of neutral oxygen vacancies was 0.8 eV off."}, "notes": ["Charges from +1 to −1 were calculated, in a supercell of 60 atoms whose images lie 9.7 Å apart. There, at one mean-value k-point, away from Γ, VASP relaxed ten defect structures with PBEsol, and then, with r²SCAN, the best at each charge that the defect held. A relaxation stops, often at its first step in the second functional, once it is predicted to gain under 4 meV more in the first or 8 meV in the second, and that gain is counted. One that runs out of steps may have up to 50 meV left. The size correction (after Kumagai and Oba) uses a static permittivity of 18 to 21 by axis.", "Only the nearest neighbours are listed, so longer bonds may be left out. In such a compound of Rh and Ta, HSE06's gap may be too wide as well as too narrow, and the levels' depths err with it. The edges' error also passes into the formation energies of charged states, and of those with a shallow or localised carrier.", "The remaining notes are on the crystal's structure and ground state.", "In our tests on compounds of Rh, Ir, Pd, Pt or Au with oxygen or a halogen, the gap in r²SCAN was typically 30 to 50% narrower than HSE06's, which may itself be too wide."], "caution": "Some of these results are doubtful; see the notes after them.", "values": {"host_band_gap_eV": 3.02, "stable_charges": [1], "further_charges_may_be_stable": true, "transition_levels": [], "formation_energy_with_fermi_level_at_valence_band_top_eV": {"+1": -0.96}, "formation_energy_with_fermi_level_in_mid_gap_eV": 0.55, "growth_for_these_energies": {"favours_the_defect": "most", "chemical_potentials_from_elements_at_0_K_eV": {"Nd": -6.71, "Sr": -4.91}, "in_equilibrium_with": ["elemental Rh", "solid NdRhO₃ from the Materials Project", "solid Nd₃TaO₇", "solid NdTaO₄ from the Materials Project"]}}, "structure": {"cell": {"a": 5.593, "c": 8.001}, "sites": [["Sr", "4d", 0, 0.5, 0.25], ["Rh", "2a", 0, 0, 0], ["Ta", "2b", 0, 0, 0.5], ["O", "4e", 0, 0, 0.2534], ["O", "8h", 0.2157, 0.2913, 0]], "relaxed_in": "r²SCAN", "starting_structure": "a calculated one, made by putting other elements into a structure from the Materials Project or the Crystallography Open Database and relaxing it with the learned potential PET-OMat"}, "ground_state": {"method": "r²SCAN", "program": "our DFT code", "energy_above_hull_meV_per_atom": 0, "magnetic_order": "none"}, "notes_on_the_results": {"notes": ["Aligned by the mean electrostatic potential, HSE06's valence-band top lies 0.98 eV below r²SCAN's, and its conduction-band bottom 0.54 eV above r²SCAN's, whose gap is 1.50 eV with the supercell's settings. These values leave out spin–orbit coupling, which narrows the ground state's gap by 0.04 eV. Unless it is said below, a deep level stays put while those edges move, so its depth changes by that edge's shift.", "It isn't known whether the defect can turn negative.", "At a charge of +1, it has 12 O at 2.48 to 3.04 Å, where Sr had 12 O at 2.61 to 3.03 Å. At a charge of 0 the defect has the localised electron. 60% of its orbital is on one Rh, with 14% in all on two O nearby. The Rh's 6 bonds to O, of 2.03 Å, lengthen by between 0.02 and 0.15 Å.", "The following capture's numbers are only for information, and aren't settled, since the energy of one of its two charges isn't. At a charge of 0 the defect can capture a hole from the valence-band top, which frees 2.70 eV. The atoms then move, by 1.8 amu^½ Å in mass-weighted distance, and give 0.80 eV to phonons, so the emission peaks at 1.90 eV. Of that relaxation, 0.22 eV is the correction for the cell's size, mostly for the ions' polarisation beyond it. The motion and its forces are only those within the cell. By the forces that set off that motion, the phonons' mean energy is 75 meV, and so the Huang–Rhys factor is 11. That makes the band 0.58 eV wide at half its height in the cold, and 0.61 eV at 300 K. The two states' parabolas cross 1.1 eV up, which is the classical barrier to capture without light. Any error in HSE06's gap passes into these energies.", "The 4f electrons of Nd are held in the core, so any band edge, level or trapping that they would bring is left out. At a charge of −1 the extra electrons spread widely from each of the search's usual starting structures that settled in PBEsol, whose conduction band lies too low. So four distorted starting structures were relaxed again at a k-point where that band lies 0.31 eV higher. None gave a settled structure with those electrons localised in the gap. A DX centre isn't ruled out.", "An electron traps itself beside it by 0.32 eV, and in the perfect crystal by 0.18 eV, so the defect hardly binds it, and the energy and levels at a charge of 0 aren't counted.", "These numbers aren't settled, and are only for information. With the Fermi level at the valence-band top, the formation energy came out at 1.74 eV at a charge of 0. A localised carrier's energy is from an orbital of the distorted cell without it, and moves with its band edge from r²SCAN to HSE06. Counted from the valence-band top, the runs put the level (+1/0) at 2.70 eV.", "O₂ is taken as no richer than at 1000 K and 1 bar, and all else is at 0 K. With the Fermi level less than 0.96 eV above the valence-band top its energy is below zero, so it would form until it had pushed the Fermi level back.", "Another form of this crystal is 1 meV per atom lower, so this one may be unstable to a distortion that this supercell can't hold."]}, "run_times": {"this_property": ["Our DFT code, HSE06 single point with band energies (10 atoms, 4×4×4 k-mesh, bands at 3 k-points): 24 s on 16 vCPUs (AMD EPYC).", "Our DFT code, r²SCAN single point with band energies (10 atoms, 6×6×6 k-mesh, bands at 4 k-points): 12 s on 4 vCPUs (AMD EPYC).", "Our DFT code, r²SCAN DFPT Γ-point phonons, permittivity and Born charges with their ground state (10 atoms, 5×5×5 k-mesh, further k-points of its own for the field's response): 26 s on 16 vCPUs (AMD EPYC).", "pydefect, finite-size charge corrections, 18 runs: 2 to 3 s each on 4 vCPUs, summing to 41 s.", "Its runs, timed or not, include those on the perfect crystal, and any on an element, but not those behind its hull of competing phases."]}}